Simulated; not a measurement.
{"formula": "KTlSiSeS2", "space_group": "C2/m", "property": "Bader charges", "method": {"name": "r²SCAN+rVV10, with Bader's analysis of the density", "program": "our DFT code", "known_error": "In our tests on over 100 crystals, our DFT code's and VASP's mean charges of an element differed by 0.01 e in the median, and by about 0.3 e at most, in perchlorates, where our DFT code's match a calculation with all the electrons."}, "notes": ["Sites are numbered by element in the order of the structure's list, and are given only where an element's atoms differ by 0.05 e or more.", "A Bader charge is not an oxidation state: in a salt it's usually smaller, and in an alloy it also counts how the atoms share the space.", "Our own script averages the atoms' charges, and gives any maximum of the density on a bond between two like atoms of a non-metal or metalloid to those atoms.", "The values leave out spin–orbit coupling.", "The remaining notes are on the crystal's structure and ground state.", "The gap in r²SCAN+rVV10 is typically 20 to 30% too narrow, by our tests."], "values": {"mean_charges_e": {"K": 0.84, "Tl": 0.58, "Si": 2.57, "Se": -1.19, "S": -1.4}, "charges_of_unlike_sites_e": {"S1": -1.43, "S2": -1.37}, "mean_basin_volumes_Å3": {"K": 22.2, "Tl": 31.1, "Si": 6.5, "Se": 37.4, "S": 33.7}}, "structure": {"cell": {"a": 12.746, "b": 6.669, "c": 9.316, "beta": 123.71}, "sites": [["K", "4i", 0.2135, 0, 0.8329], ["Tl", "4i", 0.4012, 0, 0.6057], ["Si", "4i", 0.1119, 0, 0.177], ["Se", "4i", 0.1022, 0, 0.4087], ["S", "4g", 0, 0.2431, 0], ["S", "4i", 0.2931, 0, 0.2275]], "relaxed_in": "r²SCAN+rVV10", "starting_structure": "a calculated one from the Open Quantum Materials Database"}, "ground_state": {"method": "r²SCAN+rVV10", "program": "our DFT code", "energy_above_hull_meV_per_atom": 9, "magnetic_order": "none"}, "run_times": {"this_property": ["Our DFT code, r²SCAN+rVV10 single point with Bader charges (12 atoms, 120 k-points): 12 s on 16 vCPUs (Intel Xeon)."]}}